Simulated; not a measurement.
{"formula": "Ho3Ir2Ge3", "space_group": "Cmcm", "property": "relaxed structure and formation energy", "method": {"name": "r²SCAN", "program": "our DFT code", "known_error": "On compounds of trivalent lanthanides with 4f in the core in our tests, it missed measured volumes by 1.5% and five formation enthalpies by 0.1 eV per atom on average. Its competing phases and elements may have used one too. Put on one zero, their energies agreed within 0.13 meV per atom in nine of ten, but about one magnetic run in fifty ended in another state."}, "notes": ["A learned potential took the relaxation's first steps, and DFT finished it. No distortion of lower symmetry was looked for, except any that an order of spins or orbitals brings, so the crystal may be unstable against one.", "The values with spin–orbit coupling rest on a further run, with no atom moved. All the others leave it out. The coupling's change in the states at the Fermi level is from a coarse mesh of k-points, which in our tests left it up to 0.06 per eV per atom off.", "The hull is built from a list of measured and predicted phases of these elements, in the same method. Most of those were relaxed by a learned potential and then loosely by DFT, which in a few left the potential's cell as it was.", "The states at the Fermi level are averaged over about 0.1 eV.", "A label such as Ho1 counts that element's sites, in the structure's order.", "The formation energy is relative to hcp Ho (taken without spin, though weak 5d moments would lower that metal by about 20 meV per atom in r²SCAN with 4f frozen), fcc Ir and diamond Ge.", "Our list of phases has no other structure of this formula, so none was compared.", "Ho is calculated as trivalent, with its 4f electrons held in the core, so their moment and levels are left out. Its PAW file is pslibrary's, regenerated with an added f projector that was set by agreement with VASP.", "Holding 4f in the core leaves false steps in formation energy from one lanthanide to the next. The energy above the hull mostly cancels these steps. A frozen 4f shell overstates the lanthanides' contraction.", "Its values with spin–orbit coupling are our DFT code's without it, plus the changes that VASP finds in r²SCAN, since our DFT code can't add it with our PAW files that hold 4f electrons in the core."], "values": {"formation_energy_eV_per_atom": -1.034, "energy_above_hull_meV_per_atom": 3, "band_gap_eV": 0.0, "states_at_fermi_level_per_eV_per_atom": 0.37, "unenhanced_sommerfeld_coefficient_mJ_per_K2_per_mol_of_atoms": 0.86, "density_g_per_cm3": 11.55, "volume_Å3_per_atom": 19.72, "magnetic_order_without_4f_moments": "none", "formation_energy_with_spin_orbit_eV_per_atom": -1.036, "band_gap_with_spin_orbit_eV": 0.0, "states_at_fermi_level_with_spin_orbit_per_eV_per_atom": 0.35, "dimensions_of_bonding": 3, "is_polar": false, "nearest_neighbours_Å": {"Ir–Ge": 2.47, "Ho–Ir": 2.96, "Ho–Ge": 2.99}, "neighbours": {"Ho1": "5 Ge (2 at 2.99, 2 at 3.06 and 1 at 3.10 Å), 4 Ir at 3.06 Å and 6 Ho (2 at 3.46 and 4 at 3.75 Å)", "Ho2": "4 Ir (1 at 2.96, 2 at 3.10 and 1 at 3.24 Å), 7 Ge at 3.00 to 3.23 Å and 4 Ho (1 at 3.46, 1 at 3.59 and 2 at 3.75 Å)", "Ir": "4 Ge (2 at 2.47, 1 at 2.57 and 1 at 2.68 Å) and 6 Ho at 2.96 to 3.24 Å", "Ge1": "2 Ir at 2.57 Å (109° apart) and 7 Ho (2 at 2.99, 4 at 3.01 and 1 at 3.10 Å)", "Ge2": "3 Ir (2 at 2.47 and 1 at 2.68 Å), 1 Ge at 2.76 Å and 6 Ho at 3.00 to 3.23 Å"}, "shortest_distances_of_other_pairs_Å": {"Ir–Ir": 3.76}, "lowest_mixture_of_other_formulas": [{"formula": "Ho2IrGe2", "space_group": "C2/m", "share_of_atoms": 0.625, "formation_energy_eV_per_atom": -1.033, "structure_is_by_analogy": true}, {"formula": "HoIrGe", "space_group": "Pnma", "share_of_atoms": 0.375, "formation_energy_eV_per_atom": -1.045, "structure_is_from": "the Materials Project"}], "energy_above_that_mixture_meV_per_atom": 3}, "structure": {"cell": {"a": 4.28, "b": 10.382, "c": 14.205}, "sites": [["Ho", "4c", 0, 0.142, 0.25], ["Ho", "8f", 0, 0.4148, 0.11], ["Ir", "8f", 0, 0.3003, 0.6023], ["Ge", "4c", 0, 0.8433, 0.25], ["Ge", "8f", 0, 0.1236, 0.0353]], "relaxed_in": "r²SCAN", "before_relaxation": {"source": "a calculated one from the Materials Project", "space_group": "Cmcm", "cell": {"a": 4.29, "b": 10.378, "c": 14.201}, "sites": [["Ho", "4c", 0, 0.1427, 0.25], ["Ho", "8f", 0, 0.4149, 0.1099], ["Ir", "8f", 0, 0.3001, 0.6022], ["Ge", "4c", 0, 0.8436, 0.25], ["Ge", "8f", 0, 0.1238, 0.0356]]}}, "notes_on_the_results": {"notes": ["The relaxed crystal is itself among the listed phases, one from the Materials Project, and the Materials Project or the COD lists a sample in its space group.", "No lower state came from starting with parallel or opposed spins."]}, "run_times": {"relaxation_and_ground_state": ["The learned potential PET-OMat, first guess at the structure, which DFT may not use (16 atoms): 8 s on 4 vCPUs (Intel Xeon).", "Our DFT code, r²SCAN single point, 2 runs (16 atoms): 26 s (120 k-points, light settings) and 30 s (40 k-points, spin-polarised) on 4 vCPUs (AMD EPYC).", "Our DFT code, r²SCAN single point, 9 runs: from 13 s (16 atoms, 120 k-points, spin-polarised, light settings) to 27 s (32 atoms, 60 k-points, spin-polarised, light settings) on 16 vCPUs (AMD EPYC), summing to 3.0 min.", "Our DFT code, r²SCAN relaxation (16 atoms, 180 k-points, 6 steps): 21 s on 16 vCPUs (AMD EPYC).", "Our DFT code, r²SCAN single point with band energies (16 atoms, 160 k-points, bands at 147 k-points): 25 s on 16 vCPUs (AMD EPYC)."]}}